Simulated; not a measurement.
{"formula": "TiRuP", "space_group": "P-62m", "property": "phonon spectrum", "method": {"name": "harmonic phonons by finite displacements in r²SCAN", "program": "The DFT code for the forces and phonopy 4.13 for the interpolation, with our own scripts for the force constants and sums", "known_error": "In our tests on crystals that r²SCAN makes metals without moments, the entropy at 298 K was typically 2% from the measured one and at worst 13% too low (13 crystals), the highest optical frequency at Γ, without any longitudinal shift, typically 4% and at worst 14% (14), and the zone's boundary wasn't tested."}, "notes": ["The force constants are from frozen waves at 6 distinct wavevectors, on a superlattice that is at least 12 Å across.", "The electrons are smeared by 0.15 eV, which weakens any anomaly that comes from the Fermi surface.", "The sums over the modes are given whether or not the crystal survives to each temperature, and leave out anharmonicity, thermal expansion and the electrons' part.", "The k-points can move a metal's low modes far: in our tests a denser mesh raised one by half in one metal, and made a large imaginary one real in another.", "An instability that the Fermi surface causes between the calculated wavevectors could be missed, as could a weak one to a uniform strain.", "The Debye temperature is that of a Debye spectrum with the same mean frequency, and can lie far from the usual one, which rests on the sound waves.", "The dispersion's lines are in the reciprocal axes of the conventional cell, and run from Γ up to the wave that doubles the primitive cell. A point with * is interpolated, which is least sure for the lowest branches, and can make a real mode imaginary.", "The remaining notes are on the crystal's structure and ground state.", "A real form can lie above another if it is made at high pressure or temperature. DFT can also misrank two forms, as r²SCAN puts rutile above anatase, and hcp Co above bcc."], "caution": "The crystal's structure or ground state is in some doubt; see the notes after the results.", "structure": {"cell": {"a": 6.223, "c": 3.663}, "sites": [["Ti", "3f", 0.4173, 0, 0], ["Ru", "3g", 0.7489, 0, 0.5], ["P", "1a", 0, 0, 0], ["P", "2d", "1/3", "2/3", 0.5]], "relaxed_in": "r²SCAN", "starting_structure": "a calculated one from the Materials Project"}, "values": {"has_imaginary_modes": false, "highest_frequency_cm-1": 430, "optical_frequencies_at_gamma_cm-1": [85, 85, 89, 157, 157, 180, 185, 185, 211, 214, 214, 222, 222, 236, 271, 273, 329, 329, 347, 388, 388, 398, 398, 408], "frequencies_at_zone_boundary_cm-1": {"M": [65, 74, 88, 109, 128, 129, 155, 158, 167, 178, 195, 200, 201, 201, 221, 222, 229, 256, 291, 312, 318, 334, 383, 389, 390, 401, 408], "L": [72, 77, 106, 130, 142, 156, 163, 166, 167, 180, 181, 199, 202, 205, 212, 222, 237, 241, 326, 333, 342, 344, 374, 396, 409, 420, 427], "A": [96, 96, 102, 102, 143, 151, 151, 159, 188, 188, 190, 199, 204, 204, 209, 223, 223, 284, 320, 320, 341, 348, 380, 380, 413, 413, 430]}, "dispersion_cm-1": {"(ζ, 0, 0)": {"ζ = 0": [0, 0, 0, 85, 85, 89, 157, 157, 180, 185, 185, 211, 214, 214, 222, 222, 236, 271, 273, 329, 329, 347, 388, 388, 398, 398, 408], "ζ = 1/4*": [53, 63, 78, 80, 106, 109, 158, 161, 171, 186, 190, 195, 206, 207, 209, 229, 235, 266, 293, 313, 323, 342, 385, 386, 396, 399, 408], "ζ = 1/2": [65, 74, 88, 109, 128, 129, 155, 158, 167, 178, 195, 200, 201, 201, 221, 222, 229, 256, 291, 312, 318, 334, 383, 389, 390, 401, 408]}, "(ζ, ζ, 0)": {"ζ = 0": [0, 0, 0, 85, 85, 89, 157, 157, 180, 185, 185, 211, 214, 214, 222, 222, 236, 271, 273, 329, 329, 347, 388, 388, 398, 398, 408], "ζ = 1/3*": [67, 67, 93, 127, 129, 129, 146, 146, 181, 181, 192, 192, 208, 208, 221, 222, 222, 253, 302, 302, 324, 324, 384, 391, 391, 395, 407], "ζ = 1/2": [65, 74, 88, 109, 128, 129, 155, 158, 167, 178, 195, 200, 201, 201, 221, 222, 229, 256, 291, 312, 318, 334, 383, 389, 390, 401, 408]}, "(0, 0, ζ)": {"ζ = 0": [0, 0, 0, 85, 85, 89, 157, 157, 180, 185, 185, 211, 214, 214, 222, 222, 236, 271, 273, 329, 329, 347, 388, 388, 398, 398, 408], "ζ = 1/4": [71, 71, 104, 104, 117, 152, 174, 174, 175, 188, 188, 194, 196, 196, 218, 224, 224, 268, 316, 320, 320, 345, 385, 385, 405, 405, 423], "ζ = 1/2": [96, 96, 102, 102, 143, 151, 151, 159, 188, 188, 190, 199, 204, 204, 209, 223, 223, 284, 320, 320, 341, 348, 380, 380, 413, 413, 430]}}, "density_of_states": {"bin_width_cm-1": 25, "percent_of_modes": [0, 0, 4, 6, 5, 7, 9, 13, 13, 7, 2, 1, 7, 7, 0, 9, 8, 1]}, "mean_frequency_cm-1": 234, "mean_frequency_by_element_cm-1": {"Ti": 202, "Ru": 172, "P": 329}, "debye_temperature_of_the_mean_frequency_K": 449, "widest_gap_cm-1": 26, "branch_groups": [{"branches": 22, "range_cm-1": [0, 348], "kinetic_energy_percent": {"Ti": 40, "Ru": 39, "P": 21}}, {"branches": 5, "range_cm-1": [374, 430], "kinetic_energy_percent": {"P": 86}}], "zero_point_energy_meV_per_atom": 43.6, "vibrational_free_energy_meV_per_atom": {"50 K": 43, "100 K": 41, "200 K": 28, "298 K": 5, "600 K": -105, "1000 K": -310}, "vibrational_entropy_J_per_K_mol_atoms": {"50 K": 1.7, "100 K": 7.0, "200 K": 17.9, "298 K": 26.3, "600 K": 42.6, "1000 K": 55.1}, "isochoric_heat_capacity_J_per_K_mol_atoms": {"50 K": 4.2, "100 K": 11.7, "200 K": 19.4, "298 K": 22.1, "600 K": 24.2, "1000 K": 24.7}, "isochoric_specific_heat_at_298_K_J_per_g_K": 0.369, "mean_on_site_force_constant_N_per_m": {"Ti": 127, "Ru": 216, "P": 214}, "rms_displacement_along_one_axis_at_298_K_Å": {"Ti": 0.073, "Ru": 0.072, "P": 0.069}, "rms_displacement_along_one_axis_at_0_K_Å": {"Ti": 0.044, "Ru": 0.035, "P": 0.044}, "rms_displacement_by_axis_at_298_K_Å": {"Ti": {"c": 0.074, "perpendicular to c": 0.072}, "Ru": {"c": 0.096, "perpendicular to c": 0.056}, "P": {"c": 0.066, "perpendicular to c": 0.07}}}, "ground_state": {"method": "r²SCAN", "program": "dft", "energy_above_hull_meV_per_atom": 12, "magnetic_order": "none"}, "notes_on_the_results": {"notes": ["The zone's boundary is listed only where a wave doubles the cell. The softest mode there has 99% of its kinetic energy on Ru, and moves the atoms mostly along c. Ru moves furthest.", "The remaining notes are on the crystal's structure and ground state.", "The crystal lies 12 meV per atom above another structure of this formula, one built by analogy with a form of TiFeP, in space group Pnma."]}, "run_times": {"this_property": ["r²SCAN single point (9 atoms, 1,024 k-points): 24 s on 4 vCPUs (AMD EPYC).", "r²SCAN single point, 39 runs: from 33 s (9 atoms, 1,024 k-points) to 2.9 min (36 atoms, 256 k-points) on 16 vCPUs, summing to 56 min.", "phonopy, phonon spectrum and thermal properties from given force constants (9 atoms): 2 s on 4 vCPUs (AMD EPYC).", "phonopy, phonon density of states from given force constants (9 atoms): 2 s on 4 vCPUs (AMD EPYC).", "phonopy, phonon dispersion from given force constants (9 atoms): 2 s on 4 vCPUs (AMD EPYC).", "Together these used 15 vCPU-hours."]}}